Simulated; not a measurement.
{"material": "amorphous SiO₂/largely crystalline HfO₂ with an oxide layer of Ho", "family": "dipole layers between amorphous silica and largely crystalline hafnia", "design": {"dopant": "Ho", "codopant": null, "share": 50}, "added_cations_1e14_per_cm2": {"Ho": 7.26}, "method": "Learned potentials made this structure. NEP89 quenched the two films, and PET-MAD relaxed them, and then, with every mass set to 25 u, melted the middle of the stack at 5000 K, held it at 3200 K for 4.5 ps, cooled it to 1400 K in 9 ps and then to 100 K, and relaxed it. r²SCAN in our DFT code at 500 eV (PAW, Γ point, dipole correction) then relaxed it for up to 12 steps, towards 0.12 eV/Å. Atoms tagged 0 stayed where the potentials put them, and those tagged 2 moved as one body. The undoped stacks' and crystalline oxides' values were calculated beforehand in our DFT code, with the same PAW files. A threshold shift is the vacuum step of a blank, which is the same stack with a layer of HfO₂, less this stack's. The learned potential is poor for open 4f shells, so it melted Y in place of Ho, and only the DFT relaxation tells the two apart. There Ho is trivalent, with its 4f electrons held in the core, so their levels are left out of the gap.", "check_against_measurements": "This method missed its check: for six elements, differences between mean shifts were 0.32 V off, where 0.25 was allowed and predicting no change gives 0.44. That supports a large change's direction, and not its size. The other quantities are unchecked. No measured shift was compared for Ho.", "limits": "There is no silicon channel, gate metal or fixed charge, and the layer was put at the interface by hand. The potentials have no explicit long-range electrostatics. PET-MAD's energies favour large dipoles more than r²SCAN's do, so it probably exaggerates differences between layers. The slab's free faces can set its gap. The melt's height is fixed by an assumed volume for each oxide, which the added thickness mostly repeats.", "note": "This is one small glass. Its step scatters from glass to glass by 0.6 to 1.2 V, depending on the layer, so only the mean of many is a prediction. A state's shares are as our DFT code divides it among the atoms, and another division would give other shares.", "caution": "Some of these results are doubtful; see the notes after them.", "zero_of_the_shifts": "The blank only adds HfO₂ to HfO₂, which should shift nothing, yet its vacuum step lies 0.26 ± 0.05 V from that of the stack with no layer, for an unknown cause. So the zero of these shifts is unsure by about that much, and those from the blank were mostly more negative than the measured ones.", "threshold_shift_of_all_cells_V": {"mean": -0.288, "standard_error": 0.065, "cells": 128, "mean_from_the_stack_with_no_layer": -0.023}, "r2SCAN": {"vacuum_step_hafnia_less_silica_eV": -2.211, "slab_gap_eV": 4.104, "highest_filled_state_shares": {"Si": 0.01, "O": 0.95, "Hf": 0.02, "Ho": 0.02}, "lowest_empty_state_shares": {"Si": 0.0, "O": 0.39, "Hf": 0.61, "Ho": 0.0}, "threshold_shift_V": 0.428, "largest_force_left_eV_per_angstrom": 0.053, "dopants": {"Ho": {"effective_coordination_number": 5.12, "oxygen_bond_angstrom": 2.239, "share_of_its_oxygens_on_Si": 0.56, "share_of_its_oxygens_on_Hf": 0.44}}, "Si_O_Si_bridges": 41, "oxygens_on_one_Si": 14, "O_O_bonds": 0}, "structure_from_the_learned_potentials": {"cell_angstrom": [10.5, 10.5, 29.0], "elements": "Si Si Si O O Si O Si O O O O O Si O Si O Si O O O Si O O Si O O O O O Si Si Si O Si Si O Si O O O O Si O Si O O O O O Si Si O O O Si Si O O O Si O O Si O O O O O O O O O O Hf O Hf Hf Hf O O Hf O O O O O O Hf Hf O Hf Hf O O Hf Hf O O Hf Hf Hf O O O Hf O Hf O Hf Hf O O O O O Hf O O Hf O O O O O O O O O O Hf O O O O O Hf O O Hf O O O Hf Ho O O Ho O Ho Ho O O O O O O O O Ho Ho Ho Ho O", "tags": "01111111100001010101110111110010001100111110011111000000000100001001011121112222112112211221212212122121211122121112112211112121121122212122222111111111111111111111", "positions_angstrom": [[6.223, 4.49, 6.492], [6.115, 4.454, 9.529], [9.064, 2.302, 11.022], [4.68, 5.102, 10.056], [2.398, 9.716, 10.908], [1.048, 5.756, 10.521], [1.145, 4.831, 9.2], [7.762, 10.108, 15.104], [1.254, 5.008, 11.913], [4.187, 0.811, 5.842], [7.568, 8.087, 5.944], [6.368, 3.982, 8.02], [7.666, 4.291, 5.744], [3.379, 6.758, 13.909], [9.73, 7.758, 7.425], [3.325, 0.38, 11.541], [4.166, 2.169, 8.036], [0.986, 1.528, 12.905], [9.373, 4.705, 7.679], [8.271, 3.188, 12.171], [6.052, 2.859, 13.486], [6.659, 3.572, 12.204], [4.89, 8.663, 6.297], [7.98, 7.742, 11.038], [9.515, 7.399, 11.504], [7.146, 5.721, 9.677], [9.984, 6.273, 10.459], [8.681, 9.506, 13.941], [3.679, 10.112, 8.135], [10.27, 10.38, 7.152], [7.379, 0.024, 9.439], [9.988, 9.17, 8.166], [6.169, 7.696, 6.752], [6.127, 0.39, 8.317], [6.844, 7.3, 9.88], [4.942, 5.91, 11.456], [9.416, 6.224, 5.395], [9.2, 7.764, 5.89], [9.63, 3.364, 9.965], [1.938, 7.13, 10.344], [2.424, 1.628, 12.106], [10.259, 1.555, 11.829], [1.368, 8.652, 10.32], [8.571, 9.499, 8.843], [10.389, 3.931, 8.691], [4.213, 10.195, 12.724], [8.206, 1.264, 10.112], [6.325, 3.249, 10.603], [0.002, 8.703, 11.258], [9.77, 6.951, 13.043], [9.216, 4.729, 6.049], [3.746, 9.859, 6.515], [6.428, 7.874, 8.376], [5.076, 3.48, 5.887], [2.205, 9.547, 5.975], [0.645, 10.102, 5.819], [0.906, 2.618, 6.15], [0.977, 9.071, 8.786], [0.717, 1.18, 5.347], [5.541, 7.382, 10.948], [3.995, 2.358, 6.416], [5.842, 6.102, 6.454], [2.51, 2.918, 6.024], [4.596, 0.791, 8.798], [4.288, 0.942, 10.365], [0.59, 2.769, 7.77], [10.373, 3.712, 5.473], [2.353, 8.022, 13.978], [10.183, 8.895, 5.124], [7.943, 1.202, 15.377], [4.722, 4.305, 16.208], [6.599, 9.822, 10.648], [9.702, 4.589, 22.054], [4.176, 9.235, 16.669], [7.798, 4.664, 18.214], [4.028, 1.62, 15.359], [0.953, 0.454, 22.347], [6.202, 8.363, 23.444], [2.698, 3.116, 23.446], [6.202, 9.836, 22.055], [9.552, 5.903, 18.158], [9.841, 2.075, 19.802], [6.202, 1.864, 21.861], [0.902, 0.659, 20.163], [0.686, 4.078, 16.22], [4.45, 1.819, 23.819], [0.952, 1.824, 23.819], [2.769, 6.082, 17.975], [6.175, 2.058, 19.696], [9.702, 3.118, 23.446], [2.703, 9.839, 22.06], [9.533, 7.21, 19.771], [6.199, 3.115, 23.446], [6.15, 3.399, 18.112], [0.952, 7.072, 23.82], [9.705, 8.367, 23.448], [4.324, 9.898, 18.598], [2.702, 1.867, 21.861], [7.961, 9.297, 16.527], [4.452, 0.452, 22.346], [4.45, 5.701, 22.34], [7.887, 9.864, 18.559], [6.205, 7.113, 21.857], [4.488, 5.884, 20.09], [7.948, 1.82, 23.817], [0.966, 10.137, 18.13], [3.702, 6.268, 12.37], [2.647, 2.22, 19.63], [7.953, 7.07, 23.813], [0.951, 5.706, 22.343], [6.163, 7.262, 19.752], [0.948, 4.266, 23.873], [6.239, 6.083, 17.991], [8.285, 3.779, 16.493], [6.178, 0.683, 18.217], [4.45, 4.261, 23.867], [0.845, 5.744, 17.215], [0.918, 6.429, 20.113], [9.708, 1.869, 21.863], [2.703, 8.365, 23.446], [0.883, 3.257, 19.692], [0.76, 2.732, 14.032], [9.892, 8.883, 18.648], [7.99, 0.706, 20.158], [7.95, 4.262, 23.869], [7.885, 5.917, 20.152], [9.704, 9.839, 22.059], [6.167, 8.715, 18.299], [1.111, 9.9, 16.197], [6.201, 4.586, 22.054], [2.81, 7.147, 19.74], [4.425, 3.233, 19.876], [4.453, 7.068, 23.813], [2.701, 7.116, 21.859], [9.712, 7.118, 21.86], [4.493, 0.726, 20.214], [7.951, 5.701, 22.342], [7.866, 8.444, 20.019], [2.699, 4.589, 22.058], [7.952, 0.451, 22.346], [4.454, 9.509, 23.871], [7.95, 9.511, 23.872], [0.954, 9.515, 23.876], [4.425, 4.576, 18.23], [3.209, 10.136, 14.888], [2.632, 5.442, 14.57], [0.368, 6.778, 15.682], [9.751, 2.307, 15.995], [6.223, 9.704, 14.689], [5.854, 8.016, 16.21], [6.041, 2.578, 15.627], [6.15, 5.158, 12.28], [9.824, 1.137, 17.938], [4.828, 7.3, 14.435], [1.139, 0.14, 13.716], [2.739, 0.767, 18.217], [4.452, 8.415, 20.012], [2.309, 8.796, 18.782], [2.862, 3.384, 17.876], [6.097, 9.055, 12.522], [0.522, 5.186, 13.866], [0.214, 8.689, 14.407], [2.862, 3.397, 15.631], [8.163, 3.23, 19.583]]}, "structure_after_r2SCAN": {"cell_angstrom": [10.5, 10.5, 29.0], "elements": "Si Si Si O O Si O Si O O O O O Si O Si O Si O O O Si O O Si O O O O O Si Si Si O Si Si O Si O O O O Si O Si O O O O O Si Si O O O Si Si O O O Si O O Si O O O O O O O O O O Hf O Hf Hf Hf O O Hf O O O O O O Hf Hf O Hf Hf O O Hf Hf O O Hf Hf Hf O O O Hf O Hf O Hf Hf O O O O O Hf O O Hf O O O O O O O O O O Hf O O O O O Hf O O Hf O O O Hf Ho O O Ho O Ho Ho O O O O O O O O Ho Ho Ho Ho O", "tags": "01111111100001010101110111110010001100111110011111000000000100001001011121112222112112211221212212122121211122121112112211112121121122212122222111111111111111111111", "positions_angstrom": [[6.223, 4.49, 6.492], [6.104, 4.405, 9.515], [9.007, 2.304, 10.947], [4.659, 5.033, 9.984], [2.347, 9.757, 10.851], [1.024, 5.782, 10.444], [1.16, 4.829, 9.155], [7.664, 10.015, 14.848], [1.129, 5.022, 11.833], [4.187, 0.811, 5.842], [7.568, 8.087, 5.944], [6.368, 3.982, 8.02], [7.666, 4.291, 5.744], [3.203, 6.671, 13.693], [9.73, 7.758, 7.425], [3.281, 0.408, 11.475], [4.166, 2.169, 8.036], [0.913, 1.482, 12.736], [9.373, 4.705, 7.679], [8.226, 3.138, 12.152], [5.944, 2.683, 13.354], [6.595, 3.476, 12.153], [4.89, 8.663, 6.297], [7.93, 7.754, 10.938], [9.443, 7.377, 11.392], [7.132, 5.669, 9.693], [9.973, 6.337, 10.296], [8.572, 9.481, 13.653], [3.679, 10.112, 8.135], [10.27, 10.38, 7.152], [7.368, 0.02, 9.407], [9.988, 9.17, 8.166], [6.169, 7.696, 6.752], [6.127, 0.39, 8.317], [6.807, 7.24, 9.84], [4.893, 5.817, 11.392], [9.416, 6.224, 5.395], [9.2, 7.764, 5.89], [9.593, 3.424, 9.967], [1.937, 7.142, 10.314], [2.377, 1.66, 12.012], [10.206, 1.492, 11.663], [1.346, 8.65, 10.314], [8.571, 9.499, 8.843], [10.389, 3.931, 8.691], [4.126, 10.172, 12.646], [8.171, 1.299, 10.01], [6.307, 3.177, 10.552], [-0.008, 8.662, 11.295], [9.589, 6.854, 12.913], [9.216, 4.729, 6.049], [3.746, 9.859, 6.515], [6.428, 7.874, 8.376], [5.076, 3.48, 5.887], [2.205, 9.547, 5.975], [0.645, 10.102, 5.819], [0.906, 2.618, 6.15], [0.977, 9.071, 8.786], [0.717, 1.18, 5.347], [5.495, 7.304, 10.907], [3.995, 2.358, 6.416], [5.842, 6.102, 6.454], [2.51, 2.918, 6.024], [4.596, 0.791, 8.798], [4.287, 0.971, 10.354], [0.59, 2.769, 7.77], [10.373, 3.712, 5.473], [2.2, 7.949, 13.682], [10.183, 8.895, 5.124], [7.785, 1.096, 15.174], [4.519, 4.165, 15.849], [6.573, 9.857, 10.624], [9.509, 4.522, 21.623], [3.994, 9.074, 16.347], [7.608, 4.639, 17.793], [3.804, 1.504, 15.146], [0.76, 0.386, 21.916], [6.009, 8.295, 23.013], [2.505, 3.048, 23.015], [6.009, 9.769, 21.624], [9.337, 5.874, 17.749], [9.662, 2.056, 19.384], [6.008, 1.796, 21.43], [0.722, 0.633, 19.761], [0.459, 4.06, 15.927], [4.257, 1.752, 23.388], [0.758, 1.757, 23.388], [2.672, 6.082, 17.576], [5.995, 2.011, 19.265], [9.508, 3.05, 23.016], [2.51, 9.772, 21.63], [9.335, 7.154, 19.349], [6.005, 3.047, 23.015], [5.968, 3.388, 17.739], [0.758, 7.005, 23.389], [9.512, 8.299, 23.017], [4.1, 9.832, 18.215], [2.509, 1.799, 21.43], [7.892, 9.145, 16.228], [4.258, 0.385, 21.915], [4.256, 5.633, 21.909], [7.705, 9.802, 18.188], [6.012, 7.045, 21.426], [4.319, 5.825, 19.69], [7.754, 1.752, 23.386], [0.772, 10.101, 17.756], [3.576, 6.094, 12.205], [2.442, 2.181, 19.224], [7.759, 7.002, 23.382], [0.758, 5.638, 21.912], [5.975, 7.212, 19.342], [0.754, 4.199, 23.442], [6.059, 6.083, 17.545], [8.096, 3.75, 16.099], [6.009, 0.7, 17.734], [4.257, 4.193, 23.436], [0.706, 5.69, 16.939], [0.736, 6.37, 19.614], [9.514, 1.801, 21.432], [2.509, 8.297, 23.015], [0.691, 3.244, 19.338], [0.641, 2.672, 13.853], [9.717, 8.872, 18.331], [7.795, 0.669, 19.737], [7.757, 4.194, 23.438], [7.677, 5.857, 19.737], [9.511, 9.771, 21.628], [5.972, 8.727, 17.955], [0.979, 9.713, 15.878], [6.008, 4.519, 21.623], [2.641, 7.109, 19.332], [4.223, 3.169, 19.452], [4.26, 7.0, 23.382], [2.507, 7.048, 21.428], [9.519, 7.051, 21.429], [4.33, 0.669, 19.795], [7.757, 5.634, 21.911], [7.677, 8.379, 19.633], [2.505, 4.521, 21.627], [7.758, 0.383, 21.915], [4.26, 9.442, 23.44], [7.757, 9.443, 23.441], [0.761, 9.447, 23.445], [4.214, 4.532, 17.819], [3.012, 10.034, 14.658], [2.429, 5.401, 14.398], [0.234, 6.752, 15.436], [9.55, 2.299, 15.608], [6.119, 9.605, 14.493], [5.717, 7.905, 15.912], [5.801, 2.36, 15.47], [6.077, 5.06, 12.25], [9.731, 1.147, 17.515], [4.661, 7.223, 14.191], [1.046, 0.083, 13.508], [2.549, 0.742, 17.804], [4.27, 8.356, 19.634], [2.127, 8.795, 18.466], [2.596, 3.397, 17.504], [5.951, 9.013, 12.383], [0.303, 5.147, 13.728], [0.091, 8.624, 14.093], [2.646, 3.301, 15.289], [7.996, 3.191, 19.152]]}, "notes_on_the_results": {"known_limit": "Where our DFT code holds a lanthanide's 4f shell in the core, it uses pslibrary's PAW files with an added f projector. That projector was set by agreement with VASP, so a repeat in VASP isn't wholly independent. "}, "run_times": ["melt and quench of 2 cells with the learned potential PET-MAD, 64 runs (164 atoms): 2,412 to 5,199 s each on 4 vCPUs (AMD EPYC, Intel Xeon).", "r²SCAN relaxation in our DFT code, 128 runs (164 atoms): 117 to 1,041 s each on 16 vCPUs (AMD EPYC, Intel Xeon).", "HSE06 single point in our DFT code, 4 runs (164 atoms): 493 to 879 s each on 16 vCPUs (AMD EPYC, Intel Xeon)."]}